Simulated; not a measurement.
{"formula": "Ba12Pd6Au", "space_group": "Im-3", "property": "relaxed structure and formation energy", "method": {"name": "r²SCAN", "program": "dft", "known_error": "On alloys and other crystals with few anions or none in our tests, it missed measured formation enthalpies by 0.05 eV per atom and volumes by 1.5% on average. Its competing phases and elements may have used any of our builds. Put on one zero, their energies agreed within 0.13 meV per atom in nine of ten, but about one magnetic run in fifty ended in another state."}, "notes": ["A learned potential took the relaxation's first steps, and DFT finished it. No distortion of lower symmetry was looked for, except any that an order of spins or orbitals brings, so the crystal may be unstable against one.", "The values with spin–orbit coupling rest on a further run, with no atom moved and the spins started along c. All the others leave it out.", "The hull is built from a list of measured and predicted phases of these elements, in the same method. Most of those were relaxed by a learned potential and then loosely by DFT, which in a few left the potential's cell as it was.", "In our tests the cohesive energies of 22 transition metals missed by 0.4 eV per atom on average, and a compound carries its elements' errors in proportion.", "The states at the Fermi level are averaged over about 0.1 eV.", "The formation energy is relative to bcc Ba, fcc Pd (ferromagnetic in r²SCAN, unlike the real metal; the moments lower that metal by about 10 meV per Pd atom) and fcc Au.", "Our list of phases has no other structure of this formula, so none was compared."], "caution": "Some of these results are doubtful; see the notes after them.", "structure": {"cell": {"a": 11.426}, "sites": [["Ba", "24g", 0, 0.1818, 0.3121], ["Pd", "12e", 0.1204, 0, 0.5], ["Au", "2a", 0, 0, 0]], "relaxed_in": "r²SCAN", "before_relaxation": {"source": "a calculated one from the Alexandria database", "space_group": "Im-3", "cell": {"a": 11.509}, "sites": [["Ba", "24g", 0, 0.1819, 0.3098], ["Pd", "12e", 0.1202, 0, 0.5], ["Au", "2a", 0, 0, 0]]}}, "values": {"formation_energy_eV_per_atom": -0.438, "energy_above_hull_meV_per_atom": 65, "cohesive_energy_eV_per_atom": 3.2, "band_gap_eV": 0.0, "states_at_fermi_level_per_eV_per_atom": 0.48, "unenhanced_sommerfeld_coefficient_mJ_per_K2_per_mol_of_atoms": 1.13, "density_g_per_cm3": 5.53, "volume_Å3_per_atom": 39.26, "magnetic_order": "ferromagnetic", "kind_of_order_is_decided_in_this_method": false, "net_moment_μB_per_formula_unit": 2.59, "formation_energy_with_spin_orbit_eV_per_atom": -0.433, "band_gap_with_spin_orbit_eV": 0.0, "states_at_fermi_level_with_spin_orbit_per_eV_per_atom": 0.49, "dimensions_of_bonding": 3, "is_polar": false, "nearest_neighbours_Å": {"Pd–Pd": 2.75, "Ba–Pd": 3.12, "Ba–Au": 4.13}, "neighbours": {"Ba": "3 Pd (1 at 3.12 and 2 at 3.29 Å) and 1 Au at 4.13 Å", "Pd": "1 Pd at 2.75 Å and 6 Ba (2 at 3.12 and 4 at 3.29 Å)", "Au": "12 Ba at 4.13 Å [icosahedron]"}, "lowest_mixture_of_other_formulas": [{"formula": "Ba2Pd", "space_group": "R3m", "share_of_atoms": 0.789, "formation_energy_eV_per_atom": -0.452, "structure_is_from": "OQMD"}, {"formula": "Ba2PdAu", "space_group": "P2_1/m", "share_of_atoms": 0.21, "formation_energy_eV_per_atom": -0.693, "structure_is_from": "OQMD"}], "energy_above_that_mixture_meV_per_atom": 65}, "notes_on_the_results": {"notes": ["The magnetic order is undecided, since a rougher run with opposed spins, which are slight within the atomic spheres, ended near or below parallel spins and wasn't followed up. DFT often gives a metal weak moments that the real one lacks, so this one's may not be real."]}, "run_times": {"relaxation_and_ground_state": ["The learned potential PET-MAD, first guess at the structure, which DFT may not use (19 atoms): 14 s on 4 vCPUs (Intel Xeon).", "r²SCAN single point, 2 runs (19 atoms): 32 s (4×4×4 k-mesh, light settings) and 44 s (3×3×3 k-mesh, spin-polarised) on 4 vCPUs (Intel Xeon).", "r²SCAN single point, 7 runs (spin-polarised, light settings): from 9 s to 83 s (both of those: 19 atoms, 4×4×4 k-mesh) on 16 vCPUs, summing to 3.8 min.", "r²SCAN relaxation, 5 runs (19 atoms): from 7 s (4×4×4 k-mesh, 5 steps) to 33 s (5×5×5 k-mesh, spin-polarised, 2 steps) on 16 vCPUs, summing to 2.0 min.", "r²SCAN single point with band energies (19 atoms, 5×5×5 k-mesh, bands at 23 k-points, spin-polarised): 17 s on 16 vCPUs (AMD EPYC).", "r²SCAN single point with density of states (19 atoms, 3×3×3 k-mesh, 6×6×6 k-mesh for the density of states, spin-polarised): 10 s on 16 vCPUs (AMD EPYC).", "r²SCAN+SOC single point with density of states (19 atoms, 3×3×3 k-mesh, 6×6×6 k-mesh for the density of states): 55 s on 16 vCPUs (AMD EPYC).", "Together these used 2.0 vCPU-hours."]}}